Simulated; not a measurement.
{"formula": "Y2Si3O3N4", "space_group": "P-42_1m", "property": "lattice thermal conductivity", "of": {"temperature_K": 300}, "method": {"name": "the phonons' Boltzmann equation with three-phonon, four-phonon and isotope scattering, and wave-like tunnelling between branches, on forces from r²SCAN", "program": "The DFT code, phono3py 4.13 and FourPhonon 1.3, with our own scripts for the force constants", "known_error": "Our test against measurement left out runs that failed such a check."}, "notes": ["The crystal is taken as perfectly ordered, and any mixing of its elements on one kind of site, as in a solid solution, would usually lower the conductivity, and greatly if their masses differ widely.", "Wavevectors q are in the reciprocal axes of the conventional cell.", "The remaining notes are on the crystal's structure and ground state.", "The gap in r²SCAN is typically 20 to 30% too narrow, by our tests."], "caution": "Some of these results are doubtful; see the notes after them.", "structure": {"cell": {"a": 7.591, "c": 4.903}, "sites": [["Y", "4e", 0.1702, 0.6702, 0.4965], ["Si", "2a", 0, 0, 0], ["Si", "4e", 0.3551, 0.8551, 0.0549], ["O", "2c", 0, 0.5, 0.8165], ["O", "4e", 0.3688, 0.8688, 0.7218], ["N", "8f", 0.0766, 0.1677, 0.7928]], "relaxed_in": "r²SCAN", "starting_structure": "a calculated one from the Materials Project"}, "values": {"conductivity_W_per_m_K": null}, "ground_state": {"method": "r²SCAN", "program": "dft", "energy_above_hull_meV_per_atom": 26, "magnetic_order": "none"}, "notes_on_the_results": {"notes": ["The conductivity isn't settled, since the mesh of phonons is too coarse for it.", "The solution itself came to 4.14 W/(m K), as a mean over directions. That and the figures below may be far off, and count as no values. The force constants were fitted to the forces in 58 randomly displaced supercells, with Born charges found by perturbation theory with r²SCAN.", "By direction, the solution came to 4.35 W/(m K) in the plane of a and b, and 3.73 along c. These values by direction aren't settled, since the mesh of phonons is too coarse for them.", "The heat capacity is 2.26 MJ/(m³ K). In displacements as large as classical thermal motion's, the cubic forces are 12% of the harmonic ones. The strongest bonds set that figure, which says little of a loosely held atom. Over all the modes, most of which carry little heat, the phonons' widths are on average 2.4% of their frequencies. Four-phonon collisions make 11% of the scattering of those that carry the heat.", "Half of the heat is carried by phonons below 71 cm⁻¹, and nine tenths below 432, in a spectrum that reaches 1074 and whose widest gap runs from 778 to 855. Half is carried by free paths of over 38 nm, in modes that hold 0.42% of the heat capacity. Half is carried by phonons that are faster than 4.3 km/s, and half by those that live longer than 7.2 ps. These medians follow whichever modes still carry the heat, so more scattering can raise them.", "By frequency, in steps of 100 cm⁻¹ from zero, the shares of the heat are 63, 17, 5, 5, 4 and 4%, with 3% above 600. By branch, counted from the lowest at each wavevector, the first 6 carry 15, 32, 18, 1, 6 and 0%, and the other 66 together 29%.", "These are the 8 modes with the largest shares of the heat on this mesh of 225 wavevectors, each with its number of equivalent wavevectors, its frequency, speed and lifetime, and their joint share: branch 2 at q = (1/5, 0, 0), ×4, 46 cm⁻¹, 4.9 km/s, 29 ps, 10.1%; branch 2 at q = (1/5, 0, 1/9), ×8, 57 cm⁻¹, 4.5 km/s, 17 ps, 8.3%; branch 3 at q = (0, 0, 1/9), ×2, 62 cm⁻¹, 8.1 km/s, 20 ps, 7.9%; branch 3 at q = (1/5, 0, 0), ×4, 72 cm⁻¹, 7.0 km/s, 8.8 ps, 6.3%; branch 1 at q = (1/5, 0, 1/9), ×8, 56 cm⁻¹, 4.3 km/s, 14 ps, 6.1%; branch 2 at q = (1/5, 1/5, 1/9), ×8, 68 cm⁻¹, 4.1 km/s, 12 ps, 4.1%; branch 5 at q = (1/5, 1/5, 0), ×4, 101 cm⁻¹, 6.2 km/s, 7.2 ps, 3.3%; branch 1 at q = (1/5, 0, 0), ×4, 38 cm⁻¹, 4.2 km/s, 8.3 ps, 2.2%. The modes nearest Γ also stand for the longer waves that the mesh misses, so their shares, and those of the lowest frequencies, depend on the mesh.", "It would be 11% higher without four-phonon scattering, 1% higher with one isotope of each element, and the same by relaxation times. Tunnelling between modes gives 17% of it, or 0.70 W/(m K), which is left out of the shares of the heat above. Our own correction for the longest sound waves, which phono3py's mesh samples poorly, gives 17% of the conductivity. In grains of 100 nm, whose walls scatter every phonon, it is 3.08 W/(m K), or 74% as much. That includes 0.70 W/(m K) of tunnelling, which was calculated again with the walls' scattering added to the modes' widths. Of the heat in those grains, tunnelling aside, half is carried below 101 cm⁻¹ and nine tenths below 497, and the lowest three branches carry 52%. Tunnelling isn't calculated again for the mean values without four-phonon scattering and with one isotope of each element, but is held at 0.70 W/(m K).", "By the fitted force constants, the lowest optical mode at Γ is 95 cm⁻¹, moving the atoms mostly perpendicular to c, with 97% of its kinetic energy on Y; and the lowest mode of the waves that double the cell, at X, is 78 cm⁻¹, with 54% of its kinetic energy on Y, 19% on N, 14% on Si and 12% on O. A mode can be low because its atoms are heavy, so these shares needn't show which atom is held most loosely.", "A separate calculation of its harmonic spectrum, by frozen waves, found no imaginary mode at its own wavevectors."]}, "run_times": {"this_property": ["Drawing of randomly displaced supercells: 2 s on 4 vCPUs (AMD EPYC).", "r²SCAN single point, 52 runs: from 5 s (120 atoms, 2 k-points) to 24 s (120 atoms, 6 k-points) on 16 vCPUs (AMD EPYC), summing to 9.4 min.", "r²SCAN single point, 10 runs: from 14 s to 19 s (both of those: 72 atoms, 4 k-points) on 4 vCPUs (AMD EPYC), summing to 2.8 min.", "r²SCAN DFPT permittivity and Born charges with their ground state (24 atoms, 45 k-points, further k-points of its own for the field's response): 13 s on 16 vCPUs (AMD EPYC).", "phono3py and FourPhonon, phonon Boltzmann transport with three-phonon scattering and randomly sampled four-phonon processes, after a fit of force constants to given forces (24 atoms, 225 three-phonon q-points): 4.0 min on 16 vCPUs (AMD EPYC).", "Together these used 3.8 vCPU-hours."]}}